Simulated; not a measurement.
{"formula": "RbPd2Se3", "space_group": "R-3m", "property": "band gap", "method": {"name": "HSE06, without phonons or spin–orbit coupling, but for the values that name the coupling", "program": "dft", "known_error": "In our tests on nine compounds of Pd, Pt or Ir without moments, none an oxide, fluoride or chloride, HSE06 missed the measured gap by 0.3 eV on average, either way."}, "notes": ["The change that spin–orbit coupling makes to the gap is from HSE06 made self-consistent with it.", "Coordinates of k are in the reciprocal axes of the conventional cell."], "structure": {"cell": {"a": 7.301, "c": 20.203}, "sites": [["Rb", "6c", 0, 0, 0.2001], ["Pd", "3a", 0, 0, 0], ["Pd", "9e", 0.5, 0, 0], ["Se", "18h", 0.1628, 0.8372, 0.6024]], "relaxed_in": "r²SCAN+rVV10", "starting_structure": "a calculated one from the Open Quantum Materials Database"}, "values": {"band_gap_eV": 1.29, "gap_type": "indirect, but nearly direct", "valence_top_at": "zone-boundary point k = (0.5, 0, 0.5)", "conduction_bottom_at": "zone-boundary point k = (0, 0.5, 1)", "least_direct_gap_eV": 1.31, "least_direct_gap_at": "zone-boundary point k = (0, 0.5, 1)", "band_gap_with_spin_orbit_eV": 1.15, "gap_type_with_spin_orbit": "direct", "valence_top_with_spin_orbit_at": "zone-boundary point k = (0, 0.5, 1)", "least_direct_gap_with_spin_orbit_eV": 1.15}, "ground_state": {"method": "r²SCAN+rVV10", "program": "dft", "energy_above_hull_meV_per_atom": 0, "band_gap_eV": 0.81, "magnetic_order": "none"}, "run_times": {"this_property": ["HSE06 single point (12 atoms, 4×4×4 k-mesh): 17 s on 16 vCPUs (AMD EPYC).", "r²SCAN+SOC single point with band energies (12 atoms, 25 k-points, with a search for the band edges over many further k-points): 7 s on 16 vCPUs (Intel Xeon).", "HSE06 single point with band energies (12 atoms, 3×3×3 k-mesh, bands at 3 k-points): 17 s on 16 vCPUs (AMD EPYC).", "HSE06+SOC single point with band energies (12 atoms, 3×3×3 k-mesh, bands at 2 k-points): 4.0 min on 32 vCPUs (Intel Xeon).", "r²SCAN single point, 2 runs (12 atoms): 9 s (50 k-points) and 19 s (5×5×5 k-mesh) on 4 vCPUs (Intel Xeon).", "r²SCAN single point with band energies, 2 runs (12 atoms, 50 k-points): 14 s (bands at 13 k-points) and 22 s (bands at 30 k-points) on 4 vCPUs (Intel Xeon).", "Together these used 2.4 vCPU-hours."]}}